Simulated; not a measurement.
{"series": "Light impurities in fcc Co, at vacancies", "what_changes": "the guest", "about": "These values are gathered from the members' own records, and the series may have further members that aren't given here. A pair of members is compared in the methods that have both. The methods disagree on it if two put it in opposite orders, each by more than any stated margin, and it's otherwise too close to tell if one is within that margin. Signs are counted likewise. A percentage is null where the mean size is within the margin. Agreement between methods doesn't show that they're right.", "quantities": [{"quantity": "the static solution energy from the guest's element, with the removed atom going to its own pure element, in eV", "methods_and_checks": [{"for": ["H"], "about": "Calculated in VASP, in an ideal crystal, at RPBE's structures, which began from learned potentials' searches. The other methods are single points. A check against measurements of hydrogen in metals met our marks for the heats of solution, solubilities and vacancies' binding or dissociation energies."}, {"for": ["He"], "about": "Calculated in VASP, in an ideal crystal, at RPBE's structures, which began from learned potentials' searches. The other methods are single points. A check against measurements of helium in metals had too few cases for a verdict."}, {"for": ["B", "C", "N", "O"], "about": "Calculated in VASP, in an ideal crystal, at RPBE's structures, which began from learned potentials' searches. The other methods are single points. A check against measurements of B, C, N or O in metals missed our marks for the heats of solution."}, {"for": ["F", "P", "S", "Ar", "Br", "I"], "about": "Calculated in VASP, in an ideal crystal, at RPBE's structures, which began from learned potentials' searches. The other methods are single points. We found no sound measurement for this sort of guest and host, so these values are unchecked."}], "members": [{"member": "H", "note": "The guest's element is taken as H₂ gas.", "RPBE": 1.77, "r²SCAN": 1.78, "PBEsol": 1.66}, {"member": "He", "note": "The guest's element is taken as He gas.", "RPBE": 3.8, "r²SCAN": 3.79, "PBEsol": 4.03}, {"member": "B", "note": "The guest's element is taken as α-rhombohedral B.", "RPBE": 1.05, "r²SCAN": 1.47, "PBEsol": 0.66}, {"member": "C", "note": "The guest's element is taken as diamond, which is not its standard state.", "RPBE": 2.08, "r²SCAN": 2.96, "PBEsol": 2.09}, {"member": "N", "note": "The guest's element is taken as N₂ gas.", "RPBE": 2.0, "r²SCAN": 2.23, "PBEsol": 1.3}, {"member": "O", "note": "The guest's element is taken as O₂ gas.", "RPBE": 0.87, "r²SCAN": 0.36, "PBEsol": 0.55}, {"member": "F", "note": "The guest's element is taken as F₂ gas.", "RPBE": 0.78, "r²SCAN": 0.39, "PBEsol": 0.85}, {"member": "P", "note": "The guest's element is taken as P₂ gas, which is not its standard state.", "RPBE": -1.1, "r²SCAN": -1.08, "PBEsol": -2.34}, {"member": "S", "note": "The guest's element is taken as S₂ gas, which is not its standard state. Its own record lists a doubt.", "RPBE": 0.45, "r²SCAN": 0.57, "PBEsol": -0.6}, {"member": "Ar", "note": "The guest's element is taken as Ar gas. Its own record lists a doubt.", "RPBE": 7.77, "r²SCAN": 8.14, "PBEsol": 7.47}, {"member": "Br", "note": "The guest's element is taken as Br₂ gas, which is not its standard state. Its own record lists a doubt.", "RPBE": 3.12, "r²SCAN": 3.55, "PBEsol": 2.38}, {"member": "I", "note": "The guest's element is taken as I₂ gas, which is not its standard state. Its own record lists a doubt.", "RPBE": 3.22, "r²SCAN": 3.96, "PBEsol": 2.17}], "agreement": {"margin": 0.03, "all methods": {"on_each_member's_sign": {"agree": 11, "disagree": 1}, "on_each_pair's_order": {"agree": 59, "disagree": 7}}, "r²SCAN against RPBE": {"on_each_member's_sign": {"agree": 12, "disagree": 0}, "on_each_pair's_order": {"agree": 62, "disagree": 3, "too_close_to_tell": 1}, "mean_difference": 0.193, "mean_absolute_difference_as_percent_of_the_mean_size": 14.7, "mean_absolute_difference_in_changes_between_members_as_percent_of_their_mean_size": 19.9}, "PBEsol against RPBE": {"on_each_member's_sign": {"agree": 11, "disagree": 1}, "on_each_pair's_order": {"agree": 62, "disagree": 4}, "mean_difference": -0.466, "mean_absolute_difference_as_percent_of_the_mean_size": 22.2, "mean_absolute_difference_in_changes_between_members_as_percent_of_their_mean_size": 23.9}}}, {"quantity": "the static binding energy of an interstitial guest to the vacancy, positive where they attract, in eV", "methods_and_checks": [{"for": ["H"], "about": "Calculated in VASP, in an ideal crystal, at RPBE's structures, which began from learned potentials' searches. The other methods are single points. A check against measurements of hydrogen in metals met our marks for the heats of solution, solubilities and vacancies' binding or dissociation energies."}, {"for": ["He"], "about": "Calculated in VASP, in an ideal crystal, at RPBE's structures, which began from learned potentials' searches. The other methods are single points. A check against measurements of helium in metals had too few cases for a verdict."}, {"for": ["B", "C", "N", "O"], "about": "Calculated in VASP, in an ideal crystal, at RPBE's structures, which began from learned potentials' searches. The other methods are single points. A check against measurements of B, C, N or O in metals missed our marks for the heats of solution."}, {"for": ["F", "P", "S", "Ar", "Br", "I"], "about": "Calculated in VASP, in an ideal crystal, at RPBE's structures, which began from learned potentials' searches. The other methods are single points. We found no sound measurement for this sort of guest and host, so these values are unchecked."}], "members": [{"member": "H", "RPBE": 0.24, "r²SCAN": 0.34, "PBEsol": 0.26}, {"member": "He", "RPBE": 2.46, "r²SCAN": 2.96, "PBEsol": 2.48}, {"member": "B", "RPBE": 0.97, "r²SCAN": 1.59, "PBEsol": 1.54}, {"member": "C", "RPBE": 0.13, "r²SCAN": 0.35, "PBEsol": 0.17}, {"member": "N", "RPBE": 0.42, "r²SCAN": 0.62, "PBEsol": 0.42}, {"member": "O", "RPBE": 0.99, "r²SCAN": 1.07, "PBEsol": 1.05}, {"member": "F", "RPBE": 2.3, "r²SCAN": 2.16, "PBEsol": 2.65}, {"member": "P", "RPBE": 3.48, "r²SCAN": 4.54, "PBEsol": 4.47}, {"member": "S", "note": "Its own record lists a doubt.", "RPBE": 2.64, "r²SCAN": 3.55, "PBEsol": 3.29}, {"member": "Ar", "note": "Its own record lists a doubt.", "RPBE": 4.69, "r²SCAN": 5.01, "PBEsol": 5.23}, {"member": "Br", "note": "Its own record lists a doubt.", "RPBE": 4.69, "r²SCAN": 5.25, "PBEsol": 5.35}, {"member": "I", "note": "Its own record lists a doubt.", "RPBE": 5.13, "r²SCAN": 5.88, "PBEsol": 6.02}], "agreement": {"margin": 0.03, "all methods": {"on_each_member's_sign": {"agree": 12, "disagree": 0}, "on_each_pair's_order": {"agree": 62, "disagree": 1, "too_close_to_tell": 3}}, "r²SCAN against RPBE": {"on_each_member's_sign": {"agree": 12, "disagree": 0}, "on_each_pair's_order": {"agree": 63, "disagree": 0, "too_close_to_tell": 3}, "mean_difference": 0.432, "mean_absolute_difference_as_percent_of_the_mean_size": 19.4, "mean_absolute_difference_in_changes_between_members_as_percent_of_their_mean_size": 20.0}, "PBEsol against RPBE": {"on_each_member's_sign": {"agree": 12, "disagree": 0}, "on_each_pair's_order": {"agree": 63, "disagree": 1, "too_close_to_tell": 2}, "mean_difference": 0.399, "mean_absolute_difference_as_percent_of_the_mean_size": 17.0, "mean_absolute_difference_in_changes_between_members_as_percent_of_their_mean_size": 19.6}}}]}